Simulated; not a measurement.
{"material": "amorphous Sn₆₂In₂₆Zn₁₂ oxide", "nominal_atomic_percent": {"In": 9.45, "O": 63.64, "Sn": 22.55, "Zn": 4.36}, "how_its_cells_were_made": "The learned potential PET-MAD-S 1.6 cooled 6 melts of about 101 atoms (starting temperature 3600 to 3800 K) at 78 to 240 K/ps, with its pressure corrected to DFT's, to 45% of their starting temperature, and then to 300 K in a few ps. VASP, in r²SCAN+rVV10 without spin, then relaxed each glass's atoms and volume at 0 K. Springs kept the hot anions from pairing. So fast a quench leaves more disorder than a real glass has, and the composition may really crystallise or unmix.", "cells": 6, "density": {"method": "The volume that VASP's r²SCAN+rVV10 gave after the learned potential's quench.", "known_error": "It was 4% from the measured density (root mean square) in 45 oxide glasses and dense films.", "g_per_cm3": 6.54}, "thermal_conductivity": {"method": "Calculated by the harmonic theory of Allen and Feldman, in r²SCAN+rVV10 without spin, by our plane-wave PAW DFT code. That relaxed each cell's atoms again at its volume, to 0.003 eV/Å, and found its force constants by perturbation theory, at 500 eV and Γ. They were interpolated to 4×4×4 wavevectors, with the long-ranged forces of the Born charges. A mode's diffusivity sums its couplings to the others by the heat flux, and we gave that sum's delta function a Gaussian's standard deviation of 1 to 1.1 meV, which is four spacings of the lower half of the modes. The modes have Bose–Einstein statistics, and the structure is frozen at every temperature. Anharmonicity, the long free paths of sound waves, any electrons' heat and a film's interfaces are left out.", "known_error": "It usually reads low, and it failed its check on films. For about 55 bulk oxide glasses at room temperature, it gave a median 0.8 of the measured value, and 0.65 to 1.1 for eight in ten. About a quarter of those were measured as diffusivities, which we multiplied by our own heat capacities. For 19 oxide and nitride films the median was 0.8 too, but that range was 0.5 to 1.6, and it predicted the changes between one laboratory's films no better than assuming none. In–Zn and In–Ga–Zn oxides read 0.45 to 0.75, and no oxide of Hf or Zr could be checked. Other temperatures are nearly unchecked, and the cold values can be much lower still, as Si₃N₄'s was at 100 K.", "numerical_tests": "In tests on three to fourteen oxide cells each, other k-points, a higher cutoff or HSE06 moved the value at 300 K by under 2%. Twice the atoms moved Al₂O₃'s by 2%, and SiO₂'s by −1 ± 8%. VASP's force constants, with our own sum, agreed within 3% in two cells.", "cautions": ["Some of these results are doubtful; see the notes after them."], "at_300_k_w_per_m_k": 0.79, "its_standard_error_over_the_cells": 0.01, "by_cell_at_300_k_w_per_m_k": {"1": 0.787, "2": 0.778, "3": 0.769, "4": 0.783, "5": 0.785, "6": 0.836}, "thermal_diffusivity_at_300_k_mm2_per_s": 0.32, "by_temperature_w_per_m_k": {"100 K": 0.433, "150 K": 0.575, "200 K": 0.673, "250 K": 0.742, "300 K": 0.79, "400 K": 0.849, "500 K": 0.881, "600 K": 0.9}, "notes_on_the_results": {"cautions": ["In cell 6, the Bragg reflections are near or over our limit for a glass, so there may be some crystalline order."]}}, "minimum_thermal_conductivity": {"method": "Cahill and Pohl's formula, for comparison, with the speeds of sound from Voigt's averages of VASP's r²SCAN+rVV10 elastic constants. For those a learned potential proposed how the ions follow a strain.", "known_error": "For about 75 oxides and nitrides, the value at 300 K was a median 1.0 times the measured one, and 0.7 to 1.6 for eight in ten. Such cells' Young's moduli average about a fifth under the measured ones, so the speeds are probably a tenth low.", "longitudinal_and_transverse_speeds_km_per_s": [5.15, 2.64], "at_300_k_w_per_m_k": 0.94, "at_high_temperature_w_per_m_k": 1.1}, "thermodynamics": {"method": "Our harmonic sums over the same r²SCAN+rVV10 modes of our DFT code, at constant volume.", "known_error": "They weren't checked against measurements. They leave out anharmonicity, expansion, the glass transition and the configurational entropy.", "heat_capacity_j_per_g_k": {"100 K": 0.164, "150 K": 0.241, "200 K": 0.301, "250 K": 0.345, "300 K": 0.378, "400 K": 0.419, "500 K": 0.442, "600 K": 0.456}, "vibrational_entropy_at_300_k_j_per_k_and_mole_of_atoms": 20.7, "zero_point_energy_mev_per_atom": 65.7}, "vibrations": {"method": "Our sums over the same harmonic r²SCAN+rVV10 modes and Allen–Feldman diffusivities of our DFT code, with the cells pooled. A participation ratio is 1 where all atoms share a mode's energy equally.", "known_error": "They weren't checked against measurements. In four cells of various glasses, VASP's wavenumbers agreed within about 5 cm⁻¹ (root mean square). So small a cell describes the lowest band poorly, and overstates a localised mode's participation ratio.", "columns": ["per cent of the modes", "their mean diffusivity in mm²/s", "per cent of the conductivity at 300 K", "their mean participation ratio at Γ", "per cent of the infrared intensity at Γ, by the Born charges of every cell"], "by_wavenumber_per_cm": {"0 to 50": [1.6, 0.878, 5.8, 0.15, 0.2], "50 to 100": [8.1, 0.489, 16.1, 0.27, 1.0], "100 to 150": [11.0, 0.424, 18.5, 0.32, 2.0], "150 to 200": [9.9, 0.383, 14.6, 0.38, 4.4], "200 to 250": [9.3, 0.306, 10.6, 0.39, 6.5], "250 to 300": [7.8, 0.236, 6.5, 0.38, 7.9], "300 to 350": [6.2, 0.207, 4.3, 0.31, 9.2], "350 to 400": [5.5, 0.202, 3.5, 0.24, 9.9], "400 to 450": [6.2, 0.239, 4.3, 0.26, 13.1], "450 to 500": [6.3, 0.269, 4.6, 0.26, 11.7], "500 to 550": [6.1, 0.254, 3.8, 0.25, 10.7], "550 to 600": [5.8, 0.241, 3.1, 0.24, 7.9], "600 to 650": [5.2, 0.21, 2.2, 0.2, 6.4], "650 to 700": [4.7, 0.162, 1.4, 0.16, 4.3], "700 to 750": [4.0, 0.111, 0.7, 0.1, 3.2], "750 to 800": [1.8, 0.057, 0.1, 0.05, 1.1], "800 to 850": [0.5, 0.013, 0.0, 0.03, 0.4], "850 to 900": [0.1, 0.002, 0.0, 0.02, 0.0]}}, "dielectric_response": {"method": "Perturbation theory in r²SCAN+rVV10 by our DFT code, on a shifted 2×2×2 mesh, with the ions' part from the harmonic modes at Γ. One soft mode can dominate that part in a cell, so these are medians over every cell.", "known_error": "These weren't themselves checked against measurements. In 356 oxide cells both constants were a median 2% above those of a method in VASP, whose static constant erred by about 25% against measured oxides. That one was 1.6 to 1.8 times too high for five of nine films with much La or Zr, and only 0.4 to 0.6 of the four highest measured constants, those of Nb₂O₅, SrTa₂O₆, LaLuO₃ and a bismuth borate.", "electronic_dielectric_constant": 4.32, "static_dielectric_constant": 14.4, "mean_born_charges_e": {"In": 3.38, "O": -2.09, "Sn": 4.04, "Zn": 2.22}}, "notes_on_the_results": {"remarks": ["1 of the 6 melts showed Bragg peaks at first, and ended amorphous only when cooled again, faster."]}, "run_times": ["r²SCAN+rVV10 relaxation, perturbation theory with a field and Allen–Feldman sums in our DFT code, 6 runs (99 to 104 atoms): 629 to 847 s each on 16 vCPUs (AMD EPYC)."]}